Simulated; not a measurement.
{"formula": "SrAg5Sn7", "space_group": "Imm2", "property": "orbital make-up of the electronic states", "method": {"name": "r²SCAN, with Löwdin's projections of the states", "program": "our DFT code", "known_error": "In our tests on 61 crystals, our DFT code and VASP agreed within 0.05 eV on a centre and 1 point on a share nine times in ten, but another choice of orbitals often changes a share by 10 to 60% of itself, and typically moves a centre by 0.1 eV, or by 0.3 for an early metal's d and 0.7 for a metal's p."}, "notes": ["Our DFT code projects the states on free atoms' orbitals, made orthogonal by Löwdin's method, and our own script averages over energy, so counts and shares are approximate.", "A shell's centre is the mean energy of the middle 80% of its filled states, over all its element's atoms, and its marks are the means around their 10% and 90% points. Its count includes its share of the bonds, so a formally empty shell has one too.", "Energies are from the Fermi level, and states are counted down to −12 eV, or −17 for Sn 5s and Sn 5p. A shell may have gaps between its marks, so its centre is a mean and needn't be a level. Weight in a distant band can pull a mark far out, and the centre too.", "Densities of states are of both spins, and are converged to about 5%, except beside narrow peaks and in dips. Those at the Fermi level are averaged over about 0.1 eV, so beside a steep edge they take in its tail.", "The rest of the states lies in shells that aren't named, such as most elements' outer s, or in no orbital, as between the atoms. Most metals' empty p shells aren't projected on, so their neighbours' counts and shares take in part of that weight.", "The empty d shell of Sr is projected on for the shares, and not for the counts.", "The d shell of Sr is wide enough to take in part of the neighbours' states, so its weight at the Fermi level can be too high.", "These states are calculated without spin–orbit coupling, which would split Sn 5p.", "The remaining notes are on the crystal's structure and ground state.", "r²SCAN puts grey tin, the reference for Sn, about 0.1 eV per atom too far below white tin, the metal (against the real difference in Mehl et al., arXiv:2010.07168). So a metal's formation energy can be about 0.1 eV too high for each Sn atom, as our fit to measured intermetallics also finds, with a wide scatter. That changes its energy above the hull only where elemental Sn is a competing phase."], "values": {"filled_shells": {"Ag 4d": {"electrons_per_atom": 9.8, "centre_eV": -5.22, "lower_mark_eV": -6.2, "upper_mark_eV": -4.2}, "Sn 5s": {"electrons_per_atom": 1.7, "centre_eV": -7.05, "lower_mark_eV": -9.9, "upper_mark_eV": -1.8}, "Sn 5p": {"electrons_per_atom": 2.7, "centre_eV": -3.18, "lower_mark_eV": -7.4, "upper_mark_eV": -0.6}}, "states_at_the_fermi_level_per_eV_per_atom": 0.36, "mean_states_per_eV_per_atom_in_ranges_from_the_fermi_level": {"−1.5 to 0 eV": 0.38, "−0.3 to 0 eV": 0.36, "0 to 0.3 eV": 0.34, "0 to 1.5 eV": 0.41}, "shares_at_the_fermi_level_percent": {"Sn 5p": 60, "Sn 5s": 14, "Sr 4d": 7, "Ag 4d": 5, "the rest": 13}, "states_at_the_fermi_level_per_eV_per_atom_of_its_element": {"Sr 4d": 0.32, "Ag 4d": 0.051, "Sn 5s": 0.094, "Sn 5p": 0.4}}, "structure": {"cell": {"a": 5.842, "b": 10.96, "c": 9.735}, "sites": [["Sr", "2a", 0, 0, 0], ["Ag", "2b", 0, 0.5, 0.2589], ["Ag", "8e", 0.247, 0.2326, 0.7443], ["Sn", "2a", 0, 0, 0.3507], ["Sn", "2a", 0, 0, 0.6515], ["Sn", "2b", 0, 0.5, 0.7369], ["Sn", "4d", 0, 0.3132, 0.4921], ["Sn", "4d", 0, 0.3314, -0.0045]], "relaxed_in": "r²SCAN", "starting_structure": "a calculated one from the Alexandria database"}, "ground_state": {"method": "r²SCAN", "program": "our DFT code", "energy_above_hull_meV_per_atom": 128, "magnetic_order": "none"}, "notes_on_the_results": {"notes": ["Within 1.5 eV of the Fermi level the density of states, per eV and atom and averaged over about 0.1 eV, is highest (0.50) at +1.20 eV. Within 1.5 eV of the Fermi level it is lowest (0.32) at +0.10 eV."]}, "run_times": {"this_property": ["Our DFT code, r²SCAN single point with density of states, 2 runs (13 atoms, 7×7×7 k-mesh, 13×13×13 k-mesh for the density of states): 97 s to 5.4 min each on 16 vCPUs.", "Of these, the runs added for the analysis of the shells (methods run: r²SCAN) used 87 vCPU-minutes.", "Of these, the runs added for the analysis of the Fermi level (methods run: r²SCAN) used 26 vCPU-minutes.", "A calculation may also rest on runs that weren't added for it."]}}